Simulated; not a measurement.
{"title": "A matched pair for the selective deposition of HfO₂: HfCp(OMe)₃, with no inhibitor, on Co(0001) and on SiO₂", "precursor": "HfCp(OMe)₃ [(cyclopentadienyl)trimethoxohafnium]", "series": ["Selective deposition: HfCp(OMe)₃ [(cyclopentadienyl)trimethoxohafnium], with no inhibitor, on two surfaces. The first is each member in turn, and the second is amorphous SiO₂ with 4.1 OH per nm²", "Selective deposition: each precursor, with no inhibitor, on two surfaces. The first is bare Co(0001), and the second is amorphous SiO₂ with 4.1 OH per nm²"], "method": "Plane-wave PAW DFT, on periodic slabs. Learned potentials quenched any glass and proposed the poses and paths, and r²SCAN+rVV10 refined the lowest, so it gives the structures, bond lengths and charges. The other functionals' energies are single points on those structures, with hybrids only where the slab has a gap. A lower pose or path may exist, and only a few sorts of first reaction were searched.", "known_errors": "Such calculations failed our test of whether they predict a measured selectivity. A kinetic rule, which we fixed beforehand, turned their energies into a call of growth on one surface, on the other, or with no selectivity. It was right for 22 of 50 published cases (44%), where always saying “no selectivity” is right for 25. Of the 25 selective cases it got 6 and had 3 backwards, and it called 9 of the other 25 selective. Where all the functionals agreed it was right for 19 of 38. On 24 further cases it got 11, as does that same guess. This tests the slabs, the energies and that rule together, and says nothing of any one energy's accuracy. The simpler comparisons of rates that are given here weren't tested themselves, and neither they nor the methods' agreement should be read as a forecast of whether or where a film grows. Each surface is one small, ideal patch, which is taken to stay as it is. A rate is that of the most reactive site that was found, however scarce, so a face with few such sites can seem as reactive as one with many. Steps, grain boundaries, dirt, later reactions, the precursor's decomposition in the gas and the growth of nuclei are left out, so a ratio of first steps' rates isn't a film's selectivity. This method's transition states missed our check against measurements: r²SCAN+rVV10 put 18 of 19, mostly of small molecules on silicon and metals, lower against the gas than experiments do, and was off by 0.38 eV on average (76% of their mean size, or 3.7 decades in a rate at 250 °C), and rev-vdW-DF2 by 0.30 eV (59%). A second check judged r²SCAN+rVV10's mean errors by pass marks that we fixed beforehand. Its measurements are mostly of small molecules, and its desorptions mostly of weakly bound ones, near 200 K. The 55 free-energy barriers to desorption from metals were 22% off, mostly too high, which passes, but is no better than guessing one value for all (rev-vdW-DF2 was 30% off, mostly too low, and misses). Without Au and Ag r²SCAN+rVV10's error is 32%, which would miss. The 31 on bare oxides and graphite were 18% off, which passes (rev-vdW-DF2 was 29% off, and misses). The 20 prefactors of desorption were 1.5 decades off, mostly too high, which only just passes, but is no better than guessing one value for all. The 16 free-energy barriers to a first reaction on metals were 26% off, mostly too low, which misses (rev-vdW-DF2 was 26% off, mostly too low, and misses). The 14 free-energy barriers to a layer's decomposition on metals were 51% off, mostly too high, which misses, and is no better than guessing one value for all (rev-vdW-DF2 was 50% off, and misses). The worst was four times too high, in a perfect layer that left its fragments no free site, and 3 more layers gave no value. The 10 chances that a precursor reacts at a collision were 4.2 decades off, too high in 8, which misses, and is no better than guessing one value for all (rev-vdW-DF2 was 4.0 decades off, too high in 8, and misses). About half of those references are our estimates from the dose that saturates a face, whereas the calculation is for its best site. The 12 chances that H₂ or CH₄ reacts at a collision with a metal were 1.6 decades off, too high in 12, which passes (rev-vdW-DF2 was 1.0 decades off, too high in 10, and passes). The 43 full layers' densities were 27% off, which misses. On metals the outcome was right for 42 of 43 molecules that react on heating, and 18 of 27 that leave whole, which misses. Another 5 of its slowest cases hadn't ended. No rate was checked for a precursor of Mo, Ru or Hf, on a native oxide, or for any precursor on a layer. The SiO₂ slab isn't in its lowest form. The values here count from the slab as it was prepared, unless they say otherwise.", "definitions": "Energies are electronic ones, in eV, with no zero-point term. A binding energy, a top and a reaction energy count from the surface and the molecule apart, and are negative where they lie lower. A reaction's top is its highest saddle, or what stands in for one, and its products may lie higher still. Its barrier is that top above the whole molecule's bound state, as it's given. No barrier was searched between that state and the gas or a path's start, so the desorption barrier is taken as the binding's size. A reaction's values are those of the site where its path was followed, and its product may lie lower at another. A table of the fastest reaction's rates takes each method's own fastest at each temperature. A star marks what is bound to the surface, and ·H a molecule or ligand that has taken up a hydrogen.", "rates": {"about": "Rates are by transition-state theory, from each named method's energies on r²SCAN+rVV10's structures, with a value for each temperature. The spread is the range of the methods' logarithms. rev-vdW-DF2 and optB88-vdW are close kin, so their agreement shows little. Gases are ideal, with their translation, rigid rotation, symmetry number and spin. Calculated vibrations are r²SCAN+rVV10's harmonic ones, of the whole molecule and of the surface's light atoms that it engages. A small imaginary one counts as real, and any under 50 cm⁻¹ is raised to that. Estimated vibrations come from a rule of ours, which turns a gas's rigid motions into soft vibrations and is fitted to calculated ones, so their prefactors are only typical ones. On 919 calculated states, most of them outside that fit, it misses the free energy's thermal part by 12% on average (about 13-fold in a rate at 280 °C), and by far more with bulky ligands, so it's shifted to match a like calculated state where there is one. Every site is taken to cover 0.2 nm², to match the calculated one, to ignore its neighbours and to trap each molecule that strikes it while it's empty. Desorption follows from that by detailed balance. “At once” marks a constant over kT/h, about 10¹³ s⁻¹, where this theory fails and no spread is given. A reaction's rate is how fast an unreacted site is converted for good, if that were its only reaction. A product can fall back until its by-product leaves, or until a further step uses it up, which is assumed to take a second. Only the time that a site spends unreacted is counted, so a rate can exceed that step's. An H atom that splits off an arriving molecule on a metal is assumed not to return. The rate includes the wait for a molecule, so it can't exceed the collisions, and methods that all reach that limit may still differ on the barrier. Tunnelling, other conformers and a weakly bound molecule's free gliding are left out, so the spread isn't the whole error. These are single steps on an ideal face, and not rates of growth.", "celsius": [150, 250, 350], "pressures_Pa": {"precursor": 10}}, "surfaces": {"Co(0001)": {"is": "bare Co(0001)", "work_function_eV": {"r²SCAN+rVV10": 5.11}}, "SiO₂": {"is": "amorphous SiO₂ with 4.1 OH per nm²", "note": "This is one patch of 1.5 nm² of one glass, whose sites differ from each other and from other patches'. It has strained small rings, and hollows about 5 Å deep.", "slab's_band_edges_from_the_vacuum_eV": {"r²SCAN+rVV10": {"highest_filled": -8.15, "lowest_empty": -1.93}, "HSE06-D3(BJ)": {"highest_filled": -9.09, "lowest_empty": -1.75}}}}, "precursor_on_the_clean_surfaces": {"Co(0001)": {"cell": "0.84 nm², 64 atoms before the gas, 3×3 k-points and 540 eV", "doubts": ["Some of these results are doubtful; see the notes after them."], "whole_molecule": {"held_by": "4 bonds between its Hf and the face's Co and 3 bonds between its O and the face's Co", "shortest_distances_Å": {"its Hf to the face's Co": 2.64, "its O to the face's Co": 1.98}, "its_most_stretched_bond": "Hf–O, by 16%", "bader_charge_of_the_bound_molecule_e": -0.2, "binding_energy_eV": {"r²SCAN+rVV10": -2.08, "rev-vdW-DF2": -1.53, "optB88-vdW": -1.73, "spread": "0.55 eV (26%)"}, "vibrations": "calculated", "desorption": {"log10_prefactor_per_second_at_250_C": 21.2, "log10_rate_constant_per_second": {"r²SCAN+rVV10": [-2.6, 2.0, 5.1], "rev-vdW-DF2": [3.9, 7.3, 9.5], "optB88-vdW": [1.5, 5.3, 7.8], "spread": [6.5, 5.3, 4.4]}}}, "fastest_reaction_by_r²SCAN+rVV10_at_250_C": {"equation": "HfCp(OMe)₃ → C₈H₁₃HfO₃* + H*, by C–H scission", "doubts": ["Some of these results are doubtful; see the notes after them."], "sort": "scission of one of its C–H bonds", "lengths_at_its_top_Å": {"C–H, parting": 1.6}, "bader_charge_of_the_gas's_atoms_at_its_end_e": -0.91, "barrier_eV": {"r²SCAN+rVV10": 0.75, "rev-vdW-DF2": 0.61, "optB88-vdW": 0.72, "spread": "0.14 eV (19%)"}, "top_eV": {"r²SCAN+rVV10": -1.32, "rev-vdW-DF2": -0.91, "optB88-vdW": -1.02, "spread": "0.41 eV (31%)"}, "reaction_energy_eV": {"r²SCAN+rVV10": -2.12, "rev-vdW-DF2": -1.67, "optB88-vdW": -1.74, "spread": "0.45 eV (21%)"}, "vibrations": "calculated", "log10_prefactor_per_second_at_250_C": 13.0, "notes_on_the_results": {"doubts": ["By r²SCAN+rVV10 at 250 °C its H could return within a second, so its rate holds only if that H is carried off.", "On its path the molecule comes near its periodic image, so the values include that contact.", "Its reaction energy is that of a lower form of the product, to which no way was calculated."]}}, "log10_rate_of_the_fastest_reaction_per_site_per_second": {"r²SCAN+rVV10": [4.1, 4.1, 4.1], "rev-vdW-DF2": [4.1, 4.1, 3.7], "optB88-vdW": [4.1, 4.1, 4.0], "spread": [0.0, 0.0, 0.4]}, "other_reactions": [{"equation": "HfCp(OMe)₃ → Hf(C₅H₅)(OMe)₂* + OMe*", "doubts": ["Some of these results are doubtful; see the notes after them."], "r²SCAN+rVV10": {"top_eV": -1.79, "reaction_energy_eV": -2.04}, "notes_on_the_results": {"doubts": ["At 250 °C its product mostly falls back.", "On its path the molecule comes near its periodic image, so the values include that contact.", "Its reaction energy is that of a lower form of the product, to which no way was calculated."]}}, {"equation": "HfCp(OMe)₃ → Hf(OMe)₃* + C₅H₅*", "doubts": ["Some of these results are doubtful; see the notes after them."], "r²SCAN+rVV10": {"top_eV": -1.44, "reaction_energy_eV": -2.59}, "notes_on_the_results": {"doubts": ["One of its bonds parts where no saddle was located, so its saddle is that of another stage.", "Its saddle is very loose, or another motion's.", "On its path the molecule comes near its periodic image, so the values include that contact.", "Its reaction energy is that of a lower form of the product, to which no way was calculated."]}}], "notes_on_the_results": {"doubts": ["The bound molecule comes within 2.7 Å of its periodic image, so its energy includes that contact."]}}, "SiO₂": {"cell": "1.45 nm², 101 atoms before the gas, 1×1 k-points and 540 eV", "whole_molecule": {"held_by": "2 hydrogen bonds between its O and the face's H", "shortest_distances_Å": {"its O to the face's H": 1.59}, "its_most_stretched_bond": "Hf–O, by 3%", "bader_charge_of_the_bound_molecule_e": 0.09, "binding_energy_eV": {"r²SCAN+rVV10": -1.45, "rev-vdW-DF2": -1.36, "optB88-vdW": -1.67, "HSE06-D3(BJ)": -1.58, "ωB97M-V": -1.44, "spread": "0.31 eV (21%)"}, "vibrations": "calculated", "desorption": {"log10_prefactor_per_second_at_250_C": 22.1, "log10_rate_constant_per_second": {"r²SCAN+rVV10": [6.0, 9.1, 11.1], "rev-vdW-DF2": [7.1, 10.0, 11.9], "optB88-vdW": [3.4, 7.0, 9.4], "HSE06-D3(BJ)": [4.4, 7.8, 10.1], "ωB97M-V": [6.1, 9.2, 11.2], "spread": [3.7, 3.0, 2.5]}}}, "fastest_reaction_by_r²SCAN+rVV10_at_250_C": {"equation": "O–H* + HfCp(OMe)₃ → O–Hf(C₅H₅)(OMe)₂* + MeOH", "sort": "exchange of its OMe with the face's O–H", "lengths_at_its_top_Å": {"O–H, parting": 1.1, "H–O, forming": 1.33, "Hf–O, forming": 2.29}, "barrier_eV": {"r²SCAN+rVV10": 0.31, "rev-vdW-DF2": 0.36, "optB88-vdW": 0.4, "HSE06-D3(BJ)": 0.41, "ωB97M-V": 0.37, "spread": "0.10 eV (32%)"}, "top_eV": {"r²SCAN+rVV10": -1.14, "rev-vdW-DF2": -1.0, "optB88-vdW": -1.27, "HSE06-D3(BJ)": -1.17, "ωB97M-V": -1.08, "spread": "0.27 eV (24%)"}, "reaction_energy_with_the_by_product_in_the_gas_eV": {"r²SCAN+rVV10": -1.13, "rev-vdW-DF2": -1.07, "optB88-vdW": -1.27, "HSE06-D3(BJ)": -1.31, "ωB97M-V": -1.18, "spread": "0.24 eV (21%)"}, "desorption_barrier_of_the_by_product_eV": {"r²SCAN+rVV10": 0.64, "rev-vdW-DF2": 0.51, "optB88-vdW": 0.62, "HSE06-D3(BJ)": 0.51, "ωB97M-V": 0.64, "spread": "0.13 eV (20%)"}, "vibrations": "calculated", "log10_prefactor_per_second_at_250_C": 12.6}, "log10_rate_of_the_fastest_reaction_per_site_per_second": {"r²SCAN+rVV10": [4.1, 4.1, 3.5], "rev-vdW-DF2": [4.1, 3.8, 2.5], "optB88-vdW": [4.1, 4.1, 4.0], "HSE06-D3(BJ)": [4.1, 4.1, 3.7], "ωB97M-V": [4.1, 4.0, 3.1], "spread": [0.0, 0.3, 1.5]}, "other_reactions": [{"equation": "O–H* + HfCp(OMe)₃ → O–Hf(OMe)₃* + CpH", "r²SCAN+rVV10": {"top_eV": -0.41, "reaction_energy_with_the_by_product_in_the_gas_eV": -0.88}}]}}, "comparison": {"about": "These are calculated steps on ideal slabs, and no forecast of whether or where a film grows, even where the methods agree. A rule that we built on such steps called 22 of 50 published cases of selective deposition rightly (44%), where always saying “no selectivity” gets 25. What follows comes from the same states as the rates above. The precursor's uptake is how often an empty site gains it for at least a second. Where the bound molecule stays that long, every collision is assumed to count, less any that a calculated saddle before that state turns back. Otherwise it's the collisions times the chance of its likeliest reaction that leaves its central atom there. It has a range where a product can fall back or carry that atom off, or where the whole molecule, if it ignored its neighbours, would fill most sites but leaves within a second, as the further step that uses that state up takes a second or no time. Where r²SCAN+rVV10 has a by-product leave within that second, its calculated exit is the further step, and gives no range.", "log10_of_the_precursor's_uptake_on_Co(0001)_over_that_on_SiO₂": {"r²SCAN+rVV10": [0.0, 0.0, 0.6], "rev-vdW-DF2": [0.0, 0.3, 1.2], "optB88-vdW": [0.0, 0.0, 0.0], "spread": [0.0, 0.3, 1.2]}, "at_250_C": "By r²SCAN+rVV10, on Co(0001) the precursor is taken up by reacting (HfCp(OMe)₃ → C₈H₁₃HfO₃* + H*, by C–H scission), at about 10^4 s⁻¹. On Co(0001) that holds only if the H that it loses doesn't return. On SiO₂ the precursor is taken up by reacting (O–H* + HfCp(OMe)₃ → O–Hf(C₅H₅)(OMe)₂* + MeOH), at about 10^4 s⁻¹. Its calculated uptake is within tenfold on the two by all 3 methods. It's over 1 s⁻¹ on both by all 3 methods."}, "run_times": {"about": "Measured hours of all the calculations that this pair draws on, most of which other records share. A card is a GPU.", "programs": ["dft", "dft", "PET-MAD-S 1.6.0", "PET-OMat-S 1.0.0", "simple-dftd3 1.7"], "r²SCAN+rVV10": {"core_hours": 1376.36, "card_hours": 0.21}, "rev-vdW-DF2": {"core_hours": 30.31}, "optB88-vdW": {"core_hours": 26.57}, "HSE06-D3(BJ)": {"core_hours": 0.19, "card_hours": 0.06}, "ωB97M-V": {"core_hours": 0.8, "card_hours": 0.14}, "searches, and other runs": {"core_hours": 216.12, "card_hours": 0.08}}}